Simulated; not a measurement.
{"formula": "MoZn2Al", "space_group": "P4/mmm", "property": "Bader charges", "method": {"name": "r²SCAN, with Bader's analysis of the density", "program": "our DFT code", "known_error": "In our tests on over 100 crystals, our DFT code's and VASP's mean charges of an element differed by 0.01 e in the median, and by about 0.3 e at most, in perchlorates, where our DFT code's match a calculation with all the electrons."}, "notes": ["A Bader charge is not an oxidation state: in a salt it's usually smaller, and in an alloy it also counts how the atoms share the space.", "Our own script averages the atoms' charges, and gives any maximum of the density on a bond between two like atoms of a non-metal or metalloid to those atoms.", "Electrons between the atoms, as in an electride, count as an atom's unless the density has a maximum there."], "caution": "The crystal's structure or ground state is in some doubt; see the notes after the results.", "structure": {"cell": {"a": 3.764, "c": 4.023}, "sites": [["Mo", "1a", 0, 0, 0], ["Zn", "2e", 0, 0.5, 0.5], ["Al", "1c", 0.5, 0.5, 0]], "relaxed_in": "r²SCAN", "starting_structure": "a calculated one from the Alexandria database"}, "values": {"mean_charges_e": {"Mo": -0.67, "Zn": -0.27, "Al": 1.22}, "mean_basin_volumes_Å3": {"Mo": 19.8, "Zn": 14.1, "Al": 9.1}}, "ground_state": {"method": "r²SCAN", "program": "our DFT code", "energy_above_hull_meV_per_atom": 75, "magnetic_order": "ferromagnetic", "kind_of_order_is_decided_in_this_method": false}, "notes_on_the_results": {"notes": ["The remaining notes are on the crystal's structure and ground state.", "The magnetic order is undecided, since the lowest states are too close to rank with confidence. DFT often gives a metal weak moments that the real one lacks, so this one's may not be real."]}, "run_times": {"this_property": ["Our DFT code, r²SCAN single point with Bader charges (4 atoms, 3,920 k-points, spin-polarised): 79 s on 4 vCPUs (AMD EPYC)."]}}